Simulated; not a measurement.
{"formula": "Al4SiO8", "space_group": "C2/m", "property": "point defect", "of": {"defect": "interstitial H"}, "method": {"name": "DD-RSH-CAM supercell at one k-point, with the atoms held where r²SCAN left them after a search in PBEsol, and corrected for its size", "program": "VASP 6.6.1, with our DFT code for the band gap and the permittivities, and pydefect 0.10.1 for the correction", "known_error": "Hydrogen's levels were 0.13 eV from measured ones on average in eight semiconductors, though in wide gaps it came out deep where a shallow state is also seen."}, "notes": ["Charges from +1 to −1 were calculated, in a supercell of 104 atoms whose images lie 10.7 Å apart. There, at one mean-value k-point, away from Γ, VASP relaxed eleven defect structures with PBEsol, and then, with r²SCAN, the best at each charge that the defect held. A relaxation stops, often at its first step in the second functional, once it is predicted to gain under 4 meV more in the first or 8 meV in the second, and that gain is counted. One that runs out of steps may have up to 50 meV left. The size correction (after Kumagai and Oba) uses a static permittivity of 7.1 to 10.0 by axis.", "Only its likeliest places were calculated, so a lower one may have been missed. Only the nearest neighbours are listed, so longer bonds may be left out.", "In our tests on nine oxides of Zn, Cd or main-group metals, DD-RSH-CAM's gap was always wider than the measured one, by 0.7 eV on average. So this gap may be too wide, and levels may lie nearer one edge or both than is given.", "The remaining notes are on the crystal's structure and ground state.", "The gap in r²SCAN is typically 20 to 30% too narrow, by our tests."], "values": {"host_band_gap_eV": 8.89, "stable_charges": [1, -1], "transition_levels": [{"charges": "+1/-1", "above_valence_band_eV": 5.83, "below_conduction_band_eV": 3.06}]}, "structure": {"cell": {"a": 11.779, "b": 2.854, "c": 9.036, "beta": 125.56}, "sites": [["Al", "4i", 0.2415, 0, 0.6399], ["Al", "4i", 0.4611, 0, 0.2804], ["Si", "2a", 0, 0, 0], ["O", "4i", 0.1116, 0, 0.6974], ["O", "4i", 0.1577, 0, 0.2116], ["O", "4i", 0.3558, 0, 0.5391], ["O", "4i", 0.4427, 0, 0.0728]], "relaxed_in": "r²SCAN", "starting_structure": "a calculated one from the Open Quantum Materials Database"}, "ground_state": {"method": "r²SCAN", "program": "our DFT code", "energy_above_hull_meV_per_atom": 61, "magnetic_order": "none"}, "notes_on_the_results": {"notes": ["VASP then ran DD-RSH-CAM on three of the defect's structures and on the perfect cell, with the atoms held. Those are the states that were stable in r²SCAN or might become so, and the hybrid hasn't tested any other charge. The valence-band top is the perfect cell's highest level, moved by r²SCAN's step from its k-point to the true top, and the gap of 8.9 eV is DD-RSH-CAM's by our DFT code. DD-RSH-CAM's share of exact exchange falls from 100% at short range to 34% at long range, which is the inverse of the crystal's electronic permittivity, and is half way between at 0.3 Å.", "As the Fermi level rises through the gap, the defect's charge goes from +1 to −1. (+1/−1) lies 5.83 eV above the valence-band top and 3.06 eV below the conduction-band bottom. It takes more than one electron at once (negative U), and there the charge 0 lies 1.03 eV higher.", "Counting from the valence-band top, the study from r²SCAN's energies, in HSE06's gap of 6.6 eV, has (+1/−1) at 4.19 eV. That puts (+1/−1) 2.44 eV below HSE06's conduction-band bottom.", "At a charge of +1, it has 1 O at 0.98 Å. At a charge of −1, it has 1 Al at 1.51 Å, and one Al atom has moved 1.1 Å towards it."]}, "run_times": {"this_property": ["Our DFT code, r²SCAN DFPT permittivity and Born charges with their ground state (13 atoms, 80 k-points, further k-points of its own for the field's response): 5 s on 16 vCPUs (AMD EPYC).", "Our DFT code, RPA@r²SCAN dielectric matrix at one q-point with its ground state (13 atoms, 5 k-points, 1,109 empty bands, 150 eV screening cutoff): 6 s on 16 vCPUs (AMD EPYC).", "Our DFT code, DD-RSH-CAM single point (13 atoms, 48 k-points): 2.6 min on 16 vCPUs (AMD EPYC).", "Our DFT code, DD-RSH-CAM's screened stand-in single point with band energies (13 atoms, 48 k-points, bands at 1 k-point): 2.4 min on 16 vCPUs (AMD EPYC).", "Our DFT code, r²SCAN single point (13 atoms, 80 k-points): 5 s on 4 vCPUs (Intel Xeon 6975P-C).", "Our DFT code, HSE06 single point with band energies (13 atoms, 48 k-points, bands at 1 k-point): 3.9 min on 16 vCPUs (AMD EPYC).", "Our DFT code, r²SCAN single point with band energies (13 atoms, 144 k-points, bands at 4 k-points): 7 s on 4 vCPUs (AMD EPYC).", "Our DFT code, r²SCAN DFPT Γ-point phonons, permittivity and Born charges with their ground state (13 atoms, 80 k-points, further k-points of its own for the field's response): 16 s on 16 vCPUs (AMD EPYC).", "pydefect, finite-size charge corrections, 13 runs: 2 to 3 s each on 4 vCPUs, summing to 34 s.", "Its runs, timed or not, include those on the perfect crystal, and the semilocal search for the defect's structures."]}}